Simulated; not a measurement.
{"formula": "TaCrB3", "space_group": "Cmcm", "property": "magnetic ground state among collinear orders", "method": {"name": "r²SCAN", "program": "dft", "known_error": "On metals of V to Ni other than oxides and halides in our tests, it told rightly whether a magnet has a net moment or is an antiferromagnet in 82 of 96, made strong magnets' net moments 14% too large on average, and gave moments to 13 of 22 that have no magnetic order. Its competing phases and elements may have used any of our builds. Put on one zero, their energies agreed within 0.13 meV per atom in nine of ten, but about one magnetic run in fifty ended in another state."}, "notes": ["The moments are spins alone, and a site's is that within a sphere whose radius is about 0.4 of its atom's shortest bond.", "The values with spin–orbit coupling rest on a further run, with no atom moved and the spins started along c. All the others leave it out.", "r²SCAN puts the magnetic metals Cr, Fe and Co too low in energy beside many of their compounds, so one that has been made can seem unstable, most of all where that element is among its competing phases.", "Plain r²SCAN's moments in the antiferromagnetic metals that we tested were about right where the measured ones are large, but 1 to 2 μB too high where those are about 2 μB or less. Plain r²SCAN also gives moments, small or large, to many metals that have no magnetic order."], "caution": "Some of these results are doubtful; see the notes after them.", "values": {"magnetic_order": "antiferromagnetic", "kind_of_order_is_decided_in_this_method": true, "net_moment_μB_per_formula_unit": 0.0, "site_moments_μB": {"Cr": [1.62, -1.62]}, "with_spin_orbit": {"sizes_of_spin_moments_μB": {"Cr": 1.61}}, "without_it_on_the_same_k_points": {"sizes_of_spin_moments_μB": {"Cr": 1.62}}, "list_of_orders": [{"order": "the ground state's order (spins opposed in half of the Cr–Cr pairs at 2.78 Å, none at 3.23 Å and half at 7.63 Å)", "energy_meV_per_magnetic_atom": -28}, {"order": "spins opposed in half of the Cr–Cr pairs at 2.78 Å, all at 3.23 Å and half at 7.63 Å", "energy_meV_per_magnetic_atom": -17.0}, {"order": "spins opposed in 1/4 of the Cr–Cr pairs at 2.78 Å, none at 3.23 Å and 3/4 at 7.63 Å", "energy_meV_per_magnetic_atom": -16.4}, {"order": "spins opposed in none of the Cr–Cr pairs at 2.78 Å, none at 3.23 Å and all at 7.63 Å", "energy_meV_per_magnetic_atom": -12.2}, {"order": "parallel spins", "energy_meV_per_magnetic_atom": 0}, {"order": "spins opposed in all of the Cr–Cr pairs at 2.78 Å, none at 3.23 Å and all at 7.63 Å", "energy_meV_per_magnetic_atom": 39}]}, "structure": {"cell": {"a": 3.237, "b": 18.404, "c": 3.025}, "sites": [["Ta", "4c", 0, 0.0736, 0.25], ["Cr", "4c", 0, 0.795, 0.25], ["B", "4c", 0, 0.3755, 0.25], ["B", "4c", 0, 0.4755, 0.25], ["B", "4c", 0, 0.6758, 0.25]], "relaxed_in": "r²SCAN", "starting_structure": "a calculated one from the Alexandria database"}, "ground_state": {"method": "r²SCAN", "program": "dft", "energy_above_hull_meV_per_atom": 13}, "notes_on_the_results": {"notes": ["By their coarse meshes of k-points, the list's energies can be several meV off.", "Spins are opposed in half of the Cr–Cr pairs at 2.77 Å and in all at 3.02 Å. The spins form (001) layers 1.5 Å apart, two up and two down.", "This is the lowest state found from 15 collinear starts. The list's distances and energies, per Cr, are from rougher runs with fewer k-points, on the structure relaxed from parallel spins. With the two compared states relaxed and with the full k-points, this state lies 37 meV per Cr below parallel spins. The list leaves out further states, from +59 up.", "By our own fit to the orders' energies, the couplings compete. So a non-collinear order, which this search leaves out, may be lower."]}}